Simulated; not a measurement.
{"formula": "TlSbH2F8", "space_group": "C2/m", "property": "band gap", "method": {"name": "HSE06, without phonons or spin–orbit coupling, but for the values that name the coupling", "program": "dft"}, "notes": ["HSE06's band edges were sought on its k-mesh, at points where the ground state's bands lie at or near their edges, and where its own levels pointed to a narrower gap. So a place that symmetry doesn't fix is usually taken from those bands, and is only rough.", "The change that spin–orbit coupling makes to the gap is from HSE06 made self-consistent with it.", "In our tests on five halides of Tl or Pb, HSE06's gap with the coupling was 0.4 to 1.0 eV narrower than the measured one.", "Coordinates of k are in the reciprocal axes of the conventional cell."], "caution": "The crystal's structure or ground state is in some doubt; see the notes after the results.", "structure": {"cell": {"a": 8.322, "b": 5.456, "c": 7.797, "beta": 101.18}, "sites": [["Tl", "2a", 0, 0, 0], ["Sb", "2c", 0, 0, 0.5], ["H", "4i", 0.3268, 0, 0.7628], ["F", "4i", 0.2323, 0, 0.5392], ["F", "4i", 0.3272, 0, 0.8842], ["F", "8j", 0.0102, 0.2399, 0.6773]], "relaxed_in": "r²SCAN+rVV10", "starting_structure": "a calculated one from the Alexandria database"}, "values": {"band_gap_eV": 5.54, "gap_type": "indirect", "valence_top_at": "near k = (0.05, 0.62, −0.5)", "conduction_bottom_at": "zone-boundary point k = (0, 0, 0.5)", "least_direct_gap_eV": 6.0, "least_direct_gap_at": "zone-boundary point k = (0, 0, 0.5)", "band_gap_with_spin_orbit_eV": 5.52, "least_direct_gap_with_spin_orbit_eV": 5.97}, "ground_state": {"method": "r²SCAN+rVV10", "program": "dft", "energy_above_hull_meV_per_atom": 43, "band_gap_eV": 4.75, "band_gap_with_spin_orbit_eV": 4.71, "magnetic_order": "none"}, "notes_on_the_results": {"notes": ["The remaining notes are on the crystal's structure and ground state.", "The crystal's relaxation began in space group P-1 with 12 atoms in the primitive cell, and ended within 0.03 Å of the higher symmetry of space group C2/m.", "The crystal's strongest bonds, judged by their lengths, formed layers before its relaxation, and now form a three-dimensional network."], "on_the_method": {"known_error": "In our tests on ten ionic halides to which it gave 4 to 6 eV, HSE06 was 1.1 to 2.6 eV narrower than the measured band gap."}}, "run_times": {"this_property": ["HSE06 single point with band energies, 2 runs (12 atoms): 18 s (24 k-points, bands at 2 k-points) and 20 s (32 k-points, bands at 1 k-point) on 16 vCPUs (Intel Xeon).", "HSE06+SOC single point with band energies (12 atoms, 24 k-points, bands at 2 k-points): 59 s on 16 vCPUs (Intel Xeon).", "Together these used 26 vCPU-minutes."]}}